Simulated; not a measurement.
{"formula": "LiNO3", "space_group": "R-3c", "property": "relaxed structure and ground state", "method": {"name": "revPBE", "program": "dft", "in_general": "The crystal is relaxed with density functional theory in a plane-wave PAW code, using revPBE, a GGA functional, with spin. DFT starts from a learned potential's guess (PET-MAD or PET-OMat) where that lies near the starting structure, and from the starting structure too where the guess goes far. A few collinear magnetic orders are tried wherever a moment survives, and the relaxation keeps the starting symmetry unless such an order lowers it. All this is at 0 K, for perfectly ordered crystals, without zero-point energy, spin–orbit coupling, a Hubbard U or long-range dispersion forces."}, "values": {"volume_Å3_per_atom": 10.92, "density_g_per_cm3": 2.1, "formation_energy_eV_per_atom": -0.823, "band_gap_eV": 3.06, "least_direct_gap_eV": 3.44, "magnetic_order": "none"}, "structure": {"cell": {"a": 4.852, "c": 16.06}, "sites": [["Li", "6b", 0, 0, 0], ["N", "6a", 0, 0, 0.25], ["O", "18e", 0.261, 0, 0.25]], "relaxed_in": "revPBE", "starting_structure": "a calculated one from the Materials Project", "before_relaxation": {"space_group": "R-3c", "cell": {"a": 4.655, "c": 14.836}, "sites": [["Li", "6b", 0, 0, 0], ["N", "6a", 0, 0, 0.25], ["O", "18e", 0.2702, 0, 0.25]]}}, "notes_on_the_results": {"notes": ["Relaxed LiNO₃: space group R-3c, 10 atoms in the primitive cell, 10.92 Å³ per atom, 2.10 g/cm³", "Neighbours: Li has 6 O at 2.26 Å [LiO₆ octahedron]. N has 3 O at 1.27 Å. O has 1 N at 1.27 Å and 2 Li at 2.26 Å. The shortest Li–Li distance is 3.87 Å.", "Formation energy: −0.823 eV per atom, from bcc Li (space group Im-3m), N₂ molecules and O₂ molecules.", "Magnetism: no moments survive from a start with parallel spins.", "Band gap (revPBE): 3.06 eV, indirect, from a point near k = (0.24, 0.38, 1) to Γ. The least direct gap is 3.44 eV, at the zone-boundary point k = (0, 0.5, 1). Here k is in the reciprocal axes of the conventional cell."]}, "run_times": {"this_calculation": ["revPBE single point, 2 runs (10 atoms): 3 s (108 k-points, spin-polarised) and 4 s (432 k-points) on 4 vCPUs (AMD EPYC).", "revPBE relaxation, 2 runs (10 atoms, 108 k-points): 3 s (2 steps) and 4 s (7 steps) on 4 vCPUs (AMD EPYC).", "revPBE single point with band energies, 3 runs (10 atoms, 108 k-points): from 3 s (bands at 19 k-points) to 4 s (bands at 50 k-points) on 4 vCPUs (AMD EPYC), summing to 11 s.", "Together these used 1.7 vCPU-minutes."]}}